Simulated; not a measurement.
{"formula": "LaScCu2Ga2", "space_group": "P-3m1", "property": "electric field gradients and quadrupole couplings", "method": {"name": "r²SCAN", "program": "dft", "known_error": "In our tests on 74 crystals, 83 quadrupole couplings of various elements lay typically 10% from the measured ones, and within 25% four times in five, though small ones can be far off."}, "notes": ["The gradients are for atoms at rest. Vzz is the tensor's principal value of largest size. A coupling is the size of eQVzz/h, for the isotope's tabulated quadrupole moment Q (Stone, IAEA, INDC(NDS)-0833, 2021)."], "caution": "Some of these results are doubtful; see the notes after them.", "values": {"sites": {"La": {"Vzz_1e21_V_per_m2": -7.48, "asymmetry": 0.0, "isotope": "139La", "quadrupole_coupling_size_MHz": 37.2, "highest_NQR_line_MHz": 7.98}, "Sc": {"Vzz_1e21_V_per_m2": 1.03, "asymmetry": 0.0, "isotope": "45Sc", "quadrupole_coupling_size_MHz": 5.5, "highest_NQR_line_MHz": 1.18}, "Cu": {"Vzz_1e21_V_per_m2": 3.7, "asymmetry": 0.0, "Vzz_axis": "along c (towards a neighbouring Ga)", "isotope": "63Cu", "quadrupole_coupling_size_MHz": 19.7, "highest_NQR_line_MHz": 9.85}, "Ga": {"Vzz_1e21_V_per_m2": 7.22, "asymmetry": 0.0, "isotope": "69Ga", "quadrupole_coupling_size_MHz": 29.9, "highest_NQR_line_MHz": 14.9}}}, "structure": {"cell": {"a": 4.305, "c": 7.202}, "sites": [["La", "1a", 0, 0, 0], ["Sc", "1b", 0, 0, 0.5], ["Cu", "2d", "1/3", "2/3", 0.3149], ["Ga", "2d", "1/3", "2/3", 0.7012]], "relaxed_in": "r²SCAN", "starting_structure": "a calculated one from the Alexandria database"}, "ground_state": {"method": "r²SCAN", "program": "dft", "energy_above_hull_meV_per_atom": 0, "magnetic_order": "none"}, "notes_on_the_results": {"notes": ["By Löwdin's projections, Cu's d orbitals hold 9.66 electrons, and dxy + dx²−y² − (dxz + dyz)/2 − dz² is −0.03, with z along the axis of Vzz. These counts move charge from anions to cations, so they compare only between sites with like neighbours, and to about 0.03 electron. A positive imbalance makes Vzz more positive, but uneven p orbitals, which aren't counted, often outweigh it.", "At La, Sc and Ga, a coarser mesh of k-points may change the gradient by up to a quarter, or by 0.04 × 10²¹ V/m² where it is small."]}, "run_times": {"this_property": ["r²SCAN single point with electric field gradients (6 atoms, 4,356 k-points): 18 s on 16 vCPUs (AMD EPYC).", "r²SCAN single point with electric field gradients (6 atoms, 1,944 k-points): 32 s on 4 vCPUs (AMD EPYC).", "r²SCAN single point (6 atoms, 972 k-points): 26 s on 4 vCPUs (AMD EPYC).", "Together these used 8.7 vCPU-minutes."]}}